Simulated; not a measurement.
{"formula": "Ta6NbGa", "space_group": "Pm-3", "property": "Bader charges", "method": {"name": "r²SCAN, with Bader's analysis of the density", "program": "our DFT code", "known_error": "In our tests on over 100 crystals, our DFT code's and VASP's mean charges of an element differed by 0.01 e in the median, and by about 0.3 e at most, in perchlorates, where our DFT code's match a calculation with all the electrons."}, "notes": ["A Bader charge is not an oxidation state: in a salt it's usually smaller, and in an alloy it also counts how the atoms share the space.", "Our own script averages the atoms' charges, and gives any maximum of the density on a bond between two like atoms of a non-metal or metalloid to those atoms.", "Electrons between the atoms, as in an electride, count as an atom's unless the density has a maximum there.", "The values leave out spin–orbit coupling."], "structure": {"cell": {"a": 5.219}, "sites": [["Ta", "6f", 0.248, 0, 0.5], ["Nb", "1a", 0, 0, 0], ["Ga", "1b", 0.5, 0.5, 0.5]], "relaxed_in": "r²SCAN", "starting_structure": "a calculated one from the Alexandria database"}, "values": {"mean_charges_e": {"Ta": 0.14, "Nb": 0.04, "Ga": -0.91}, "mean_basin_volumes_Å3": {"Ta": 17.9, "Nb": 16.9, "Ga": 17.9}}, "ground_state": {"method": "r²SCAN", "program": "our DFT code", "energy_above_hull_meV_per_atom": 68, "magnetic_order": "none"}, "run_times": {"this_property": ["Our DFT code, r²SCAN single point with Bader charges (8 atoms, 686 k-points): 32 s on 4 vCPUs (AMD EPYC)."]}}